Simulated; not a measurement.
{"series": "Ions by the loss of CO from MCp(CO)(N2), in the gas", "what_changes": "the central atom, M", "about": "These values are gathered from the members' own records, and the series may have further members that aren't given here. A pair of members is compared in the methods that have both. The methods disagree on it if two put it in opposite orders, each by more than any stated margin, and it's otherwise too close to tell if one is within that margin. Signs are counted likewise. A percentage is null where the mean size is within the margin. Agreement between methods doesn't show that they're right.", "quantities": [{"quantity": "the threshold at 0 K of dissociative ionisation, in eV", "methods_and_checks": ["A threshold is the least energy that an electron has to bring for the parts at rest, with no barrier or resonance calculated, and a negative one means that the step gives out energy. Single points in PySCF, in a triple-zeta basis with diffuse functions (quadruple zeta for CCSD(T)), on ωB97X-D3(BJ) structures, with a shared spin–orbit shift and, unless the value is vertical, zero-point energy. A member may never have been made. Each ion has the lowest form that any start reached. Other isomers weren't searched for, and may lie lower. The check that follows covers only the members that are marked as within it. On 16 measured thresholds of dissociative ionisation (of halomethanes, three hydrides and three carbonyls), ωB97M-V is off by a mean of 0.25 eV (2.1%), which passes the limit of 3% that was set beforehand, as do its trends."], "members": [{"member": "e⁻ + MnCp(CO)(N2) → MnCp(N2)⁺ + CO + 2 e⁻", "note": "The methods disagree on the spin of MnCp(CO)(N2): the singlet is lower in B2GP-PLYP-D3(BJ), by up to 0.18 eV. The relaxed MnCp(CO)(N2) is taken as the triplet in every method. In the reference determinant of B2GP-PLYP-D3(BJ), MnCp(CO)(N2) is a mixture of spins (⟨S²⟩ is 2.50, against 2.00 for a pure triplet), which makes B2GP-PLYP-D3(BJ) less sure.", "ωB97M-V": 6.61, "PBE0-D3(BJ)": 6.86, "r²SCAN-D4": 7.7, "B2GP-PLYP-D3(BJ)": 6.64}, {"member": "e⁻ + CoCp(CO)(N2) → CoCp(N2)⁺ + CO + 2 e⁻", "note": "ωB97M-V lies 0.34 eV outside the other functionals' range for this value, so the main value is unsure. In smaller compounds of transition metals where it did so, CCSD(T) usually lay towards the others. The triplet of CoCp(CO)(N2) lies too close to its singlet to be sure of its spin.", "ωB97M-V": 7.71, "PBE0-D3(BJ)": 8.04, "r²SCAN-D4": 8.98, "B2GP-PLYP-D3(BJ)": 9.34}, {"member": "e⁻ + RhCp(CO)(N2) → RhCp(N2)⁺ + CO + 2 e⁻", "note": "ωB97M-V lies 0.38 eV outside the other functionals' range for this value, so the main value is unsure. In smaller compounds of transition metals where it did so, CCSD(T) usually lay towards the others.", "ωB97M-V": 8.41, "PBE0-D3(BJ)": 8.79, "r²SCAN-D4": 9.07, "B2GP-PLYP-D3(BJ)": 8.95}, {"member": "e⁻ + IrCp(CO)(N2) → IrCp(N2)⁺ + CO + 2 e⁻", "note": "ωB97M-V lies 0.42 eV outside the other functionals' range for this value, so the main value is unsure. In smaller compounds of transition metals where it did so, CCSD(T) usually lay towards the others.", "ωB97M-V": 9.22, "PBE0-D3(BJ)": 9.64, "r²SCAN-D4": 9.86, "B2GP-PLYP-D3(BJ)": 9.71}], "agreement": {"margin": 0.05, "all methods": {"on_each_member's_sign": {"agree": 4, "disagree": 0}, "on_each_pair's_order": {"agree": 5, "disagree": 1}}, "PBE0-D3(BJ) against ωB97M-V": {"on_each_member's_sign": {"agree": 4, "disagree": 0}, "on_each_pair's_order": {"agree": 6, "disagree": 0}, "mean_difference": 0.345, "mean_absolute_difference_as_percent_of_the_mean_size": 4.3, "mean_absolute_difference_in_changes_between_members_as_percent_of_their_mean_size": 6.6}, "r²SCAN-D4 against ωB97M-V": {"on_each_member's_sign": {"agree": 4, "disagree": 0}, "on_each_pair's_order": {"agree": 6, "disagree": 0}, "mean_difference": 0.915, "mean_absolute_difference_as_percent_of_the_mean_size": 11.5, "mean_absolute_difference_in_changes_between_members_as_percent_of_their_mean_size": 27.2}, "B2GP-PLYP-D3(BJ) against ωB97M-V": {"on_each_member's_sign": {"agree": 4, "disagree": 0}, "on_each_pair's_order": {"agree": 5, "disagree": 1}, "mean_difference": 0.672, "mean_absolute_difference_as_percent_of_the_mean_size": 8.4, "mean_absolute_difference_in_changes_between_members_as_percent_of_their_mean_size": 56.9}}}, {"quantity": "the threshold at 0 K of dissociative attachment, with the electron on what remains, in eV", "methods_and_checks": ["A threshold is the least energy that an electron has to bring for the parts at rest, with no barrier or resonance calculated, and a negative one means that the step gives out energy. Single points in PySCF, in a triple-zeta basis with diffuse functions (quadruple zeta for CCSD(T)), on ωB97X-D3(BJ) structures, with a shared spin–orbit shift and, unless the value is vertical, zero-point energy. A member may never have been made. Each ion has the lowest form that any start reached. Other isomers weren't searched for, and may lie lower. Thresholds of attachment aren't checked against measurements."], "members": [{"member": "e⁻ + MnCp(CO)(N2) → MnCp(N2)⁻ (as loosely held pieces) + CO", "note": "MnCp(N2)⁻ has 1 stretched or broken Mn–N bond (5.77 Å). Without the long bond, its pieces are C5H5Mn (Hirshfeld charge -0.98) and N2 (Hirshfeld charge -0.02). So this value isn't comparable with an intact ion's. The methods disagree on the spin of MnCp(CO)(N2): the singlet is lower in B2GP-PLYP-D3(BJ), by up to 0.18 eV. The relaxed MnCp(CO)(N2) is taken as the triplet in every method. The methods disagree on the spin of MnCp(N2)⁻: the quartet is lower in r²SCAN-D4, by up to 0.07 eV. The relaxed MnCp(N2)⁻ is taken as the sextet in every method. Its own record has more doubts.", "ωB97M-V": -0.04, "PBE0-D3(BJ)": 0.41, "r²SCAN-D4": 1.45, "B2GP-PLYP-D3(BJ)": -0.08}, {"member": "e⁻ + CoCp(CO)(N2) → CoCp(N2)⁻ + CO", "note": "The double hybrid lies 0.98 eV outside the other functionals' range for this value. Either side may be wrong, as where one determinant describes a species badly. The triplet of CoCp(CO)(N2) lies too close to its singlet to be sure of its spin. Its own record has more doubts.", "ωB97M-V": 0.57, "PBE0-D3(BJ)": 0.7, "r²SCAN-D4": 0.93, "B2GP-PLYP-D3(BJ)": 1.92}, {"member": "e⁻ + RhCp(CO)(N2) → RhCp(N2)⁻ + CO", "ωB97M-V": 0.96, "PBE0-D3(BJ)": 1.11, "r²SCAN-D4": 1.12, "B2GP-PLYP-D3(BJ)": 1.17}, {"member": "e⁻ + IrCp(CO)(N2) → IrCp(N2)⁻ + CO", "ωB97M-V": 1.53, "PBE0-D3(BJ)": 1.69, "r²SCAN-D4": 1.62, "B2GP-PLYP-D3(BJ)": 1.55}], "agreement": {"margin": 0.05, "all methods": {"on_each_member's_sign": {"agree": 3, "disagree": 1}, "on_each_pair's_order": {"agree": 2, "disagree": 4}}, "PBE0-D3(BJ) against ωB97M-V": {"on_each_member's_sign": {"agree": 3, "disagree": 0, "too_close_to_tell": 1}, "on_each_pair's_order": {"agree": 6, "disagree": 0}, "mean_difference": 0.223, "mean_absolute_difference_as_percent_of_the_mean_size": 28.7, "mean_absolute_difference_in_changes_between_members_as_percent_of_their_mean_size": 19.0}, "r²SCAN-D4 against ωB97M-V": {"on_each_member's_sign": {"agree": 3, "disagree": 0, "too_close_to_tell": 1}, "on_each_pair's_order": {"agree": 4, "disagree": 2}, "mean_difference": 0.525, "mean_absolute_difference_as_percent_of_the_mean_size": 67.7, "mean_absolute_difference_in_changes_between_members_as_percent_of_their_mean_size": 86.3}, "B2GP-PLYP-D3(BJ) against ωB97M-V": {"on_each_member's_sign": {"agree": 3, "disagree": 0, "too_close_to_tell": 1}, "on_each_pair's_order": {"agree": 4, "disagree": 2}, "mean_difference": 0.385, "mean_absolute_difference_as_percent_of_the_mean_size": 52.3, "mean_absolute_difference_in_changes_between_members_as_percent_of_their_mean_size": 85.5}}}]}